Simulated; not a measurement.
{"formula": "Li2S", "space_group": "Pnma", "property": "band gap under pressure", "method": {"name": "r²SCAN, from cells of slightly less and more volume with the shape and atoms relaxed, at 0 K", "program": "dft", "known_error": "In our tests of r²SCAN on nine mostly stiff crystals without moments, the gap's dE/d ln V was on average 1.0 eV from the measured one and its dE/dP 7 meV per GPa, though a soft crystal's error per GPa can be many times that."}, "notes": ["The remaining notes are on the crystal's structure and ground state.", "A real form can lie above another if it is made at high pressure or temperature. DFT can also misrank two forms, as r²SCAN puts rutile above anatase, and hcp Co above bcc.", "The gap in r²SCAN is typically 20 to 30% too narrow, by our tests."], "caution": "Some of these results are doubtful; see the notes after them.", "values": {"gap_slope_with_pressure_meV_per_GPa": -42.8, "gap_slope_with_log_volume_eV": 1.79, "least_direct_gap_slope_with_log_volume_eV": null, "hydrostatic_bulk_modulus_GPa": 41.7}, "measured": ["Measured: bulk modulus 137 GPa (anti-PbCl2 type)."], "structure": {"cell": {"a": 6.292, "b": 3.802, "c": 7.223}, "sites": [["Li", "4c", 0.0205, 0.25, 0.1647], ["Li", "4c", 0.1409, 0.25, 0.5724], ["S", "4c", 0.255, 0.25, 0.8907]], "relaxed_in": "r²SCAN", "starting_structure": "a calculated one from the Materials Project"}, "ground_state": {"method": "r²SCAN", "program": "dft", "energy_above_hull_meV_per_atom": 60, "band_gap_eV": 4.54, "magnetic_order": "none"}, "notes_on_the_results": {"notes": ["With 2% less and more volume (steps of 0.02 in ln V), and the shape and atoms relaxed, the pressure changes by +0.87 and −0.79 GPa, which is a bulk modulus of 41.7 GPa. Each 1% of volume changes a by 0.32%, b by 0.35% and c by 0.33%.", "The r²SCAN gap changes by −34 meV when squeezed and by +38 meV when stretched, so dE/d ln V is 1.79 eV and dE/dP is −42.8 meV per GPa.", "The least direct gap changes by −34 meV when squeezed and by +15 meV when stretched. Those make no single slope. The squeezed side alone gives a dE/d ln V of 1.68 eV and the stretched side 0.74, and neither counts as a result.", "The remaining notes are on the crystal's structure and ground state.", "The crystal lies 60 meV per atom above another structure of this formula, a measured one (COD 1539542) in space group Fm-3m."]}, "run_times": {"this_property": ["r²SCAN relaxation in a fixed cell, 6 runs (12 atoms, 224 k-points): from 6 s (3 steps) to 10 s (4 steps) on 16 vCPUs (AMD EPYC), summing to 46 s.", "r²SCAN single point with band energies, 3 runs (12 atoms, bands at 61 k-points): from 9 s (48 k-points) to 10 s (54 k-points) on 4 vCPUs (AMD EPYC), summing to 28 s.", "Together these used 14 vCPU-minutes."]}}